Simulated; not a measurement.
{"formula": "NaTl2MoF6", "space_group": "Fm-3m", "property": "infrared spectrum", "method": {"name": "r²SCAN+U (U = 2.7 eV on Mo), from the harmonic vibrations at Γ and the Born charges, with those charges from Berry phases, and with the electronic permittivity in HSE06", "program": "dft", "known_error": "In our tests of r²SCAN on 200 measured infrared and Raman lines of 41 crystals, half of the frequencies were within 1.6% and nine in ten within 7%, soft ones worst, but no intensity was compared with a measurement; none of those tests was on a magnet."}, "notes": ["In our tests HSE06's electronic permittivity was 5% below the measured one in MnO, and 7 to 25% below PBEsol+U's in four oxides.", "By symmetry, the optical modes are A1g + Eg + 2T2g, seen in Raman spectra alone; 4T1u, seen in infrared spectra alone; and T1g + T2u, seen in neither.", "Only a few kinds of bond are examined in naming a mode's motion, so it may also stretch others.", "The lines are at their harmonic, transverse frequencies. Stability away from Γ wasn't calculated. Intensities are areas, averaged over directions and for a mole of the formula as it's written. A relative one has the largest as 100, and is null where symmetry forbids the line. Only the main shares of the kinetic energy are given.", "The values leave out spin–orbit coupling.", "The remaining notes are on the crystal's structure and ground state.", "The gap in r²SCAN+U may be too narrow, but a U on Mo or W can also open a gap in a crystal that is really a metal.", "r²SCAN+U can choose the wrong magnetic order, or give one to a crystal that really has none."], "caution": "Some of these results are doubtful; see the notes after them.", "structure": {"cell": {"a": 8.615}, "sites": [["Na", "4a", 0, 0, 0], ["Tl", "8c", 0.25, 0.25, 0.25], ["Mo", "4b", 0.5, 0.5, 0.5], ["F", "24e", 0.2605, 0, 0]], "relaxed_in": "r²SCAN+U (U = 2.7 eV on Mo)", "starting_structure": "a measured one from the Crystallography Open Database"}, "values": {"infrared_active_lines": 4, "strongest_line_cm-1": 469, "its_intensity_km_per_mol": 1158, "total_intensity_km_per_mol": 2194, "highest_polar_longitudinal_frequency_cm-1": 520, "lines": [{"frequency_cm-1": 9, "symmetry": "T1g", "relative_intensity": null, "raman_active": false, "kinetic_energy": "F 100%", "motion": "turns MoF₆ groups"}, {"frequency_cm-1": 35, "symmetry": "T2g", "relative_intensity": null, "raman_active": true, "kinetic_energy": "Tl 96%"}, {"frequency_cm-1": 45, "symmetry": "T1u", "relative_intensity": 34, "raman_active": false, "kinetic_energy": "F 41%, Tl 35%, Mo 21%", "motion": "shifts MoF₆ groups"}, {"frequency_cm-1": 135, "symmetry": "T2g", "relative_intensity": null, "raman_active": true, "kinetic_energy": "F 96%", "motion": "bends MoF₆ groups"}, {"frequency_cm-1": 159, "symmetry": "T2u", "relative_intensity": null, "raman_active": false, "kinetic_energy": "F 100%", "motion": "bends MoF₆ groups"}, {"frequency_cm-1": 184, "symmetry": "T1u", "relative_intensity": 54, "raman_active": false, "kinetic_energy": "F 60%, Na 22%, Mo 17%", "motion": "bends MoF₆ groups"}, {"frequency_cm-1": 247, "symmetry": "T1u", "relative_intensity": 1, "raman_active": false, "kinetic_energy": "Na 71%, Mo 21%"}, {"frequency_cm-1": 446, "symmetry": "Eg", "relative_intensity": null, "raman_active": true, "kinetic_energy": "F 100%", "motion": "stretches Mo–F antisymmetrically"}, {"frequency_cm-1": 469, "symmetry": "T1u", "relative_intensity": 100, "raman_active": false, "kinetic_energy": "F 73%, Mo 26%", "motion": "stretches Mo–F antisymmetrically"}, {"frequency_cm-1": 530, "symmetry": "A1g", "relative_intensity": null, "raman_active": true, "kinetic_energy": "F 100%", "motion": "stretches Mo–F symmetrically"}]}, "ground_state": {"method": "r²SCAN+U", "program": "dft", "energy_above_hull_meV_per_atom": 0, "magnetic_order": "ferromagnetic", "kind_of_order_is_decided_in_this_method": false}, "notes_on_the_results": {"notes": ["The Born charges, as means over directions and each element's atoms, are 1.24 for Na, 1.78 for Tl, 3.07 for Mo and −1.31 for F. A flat surface's strongest phonon polariton, at which the permittivity is −1, lies at 506 cm⁻¹.", "The lowest vibration at Γ, at 9 cm⁻¹, is too near zero to tell whether the crystal would distort.", "The remaining notes are on the crystal's structure and ground state.", "The magnetic order is undecided, since the lowest states are too close to rank with confidence."]}, "run_times": {"this_property": ["r²SCAN+U finite-difference Γ-point phonons with their ground state (10 atoms, 4×4×4 k-mesh, spin-polarised): 37 s on 16 vCPUs (AMD EPYC).", "r²SCAN+U single point with Berry-phase polarisation, 7 runs (10 atoms, 4×4×4 k-mesh, spin-polarised): 9 to 16 s each on 4 vCPUs (AMD EPYC), summing to 88 s.", "HSE06 single point (10 atoms, 16 k-points, spin-polarised): 12 s on 16 vCPUs (Intel Xeon).", "HSE06 DFPT permittivity and Born charges with their ground state (10 atoms, 16 k-points, further k-points of its own for the field's response, spin-polarised): 77 s on 16 vCPUs (AMD EPYC).", "Together these used 39 vCPU-minutes."]}}